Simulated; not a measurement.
{"formula": "Sr4Fe4O11", "space_group": "Cmmm", "property": "vacancy", "of": {"defect": "Sr vacancy", "site": ["Sr", "2b", 0.5, 0, 0], "charge": 0}, "method": {"name": "r²SCAN+U (U = 2.5 eV on Fe) supercell, relaxed in a fixed cell", "program": "dft", "known_error": ""}, "notes": ["It is in an antiferromagnetic supercell of 76 atoms that repeats every 9.4 Å.", "In the compound the chemical potential of Sr is at most its element's, and wherever it is lower, the vacancy costs less by as much.", "Only the neutral defect was calculated, though in a crystal with a gap a charged one may cost less.", "An element's sites are numbered in the order in which the structure lists them.", "The remaining notes are on the crystal's structure and ground state.", "In our tests on oxides, the gap in r²SCAN with a U missed measured ones by 0.5 eV on average, and was about as often too wide as too narrow.", "r²SCAN+U can choose the wrong magnetic order, or give one to a crystal that really has none."], "values": {"formation_energy_with_its_atom_put_in_its_element_eV": 8.68, "element_as": "fcc Sr (space group Fm-3m, ferromagnetic in r²SCAN, unlike the real metal; the moments lower that metal by about 8 meV per Sr atom)", "change_of_net_moment_muB": 0.0}, "structure": {"cell": {"a": 7.689, "b": 10.996, "c": 5.48}, "sites": [["Sr", "2a", 0, 0, 0], ["Sr", "2b", 0.5, 0, 0], ["Sr", "4j", 0, 0.2589, 0.5], ["Fe", "4e", 0.25, 0.25, 0], ["Fe", "4h", 0.2529, 0, 0.5], ["O", "2c", 0.5, 0, 0.5], ["O", "4i", 0, 0.271, 0], ["O", "16r", 0.2237, 0.1195, 0.2628]], "relaxed_in": "r²SCAN+U (U = 2.5 eV on Fe)", "starting_structure": "a measured one from the Crystallography Open Database"}, "ground_state": {"method": "r²SCAN+U", "program": "dft", "energy_above_hull_meV_per_atom": 0, "magnetic_order": "antiferromagnetic"}, "notes_on_the_results": {"notes": ["Of the sites that DFT relaxed, the cheapest is Sr2.", "Relaxing moves the nearest atoms: 12 O by 0.08 Å outwards on average.", "The crystal's gap in r²SCAN+U is 0.82 eV, and the vacancy leaves 2.0 holes in the valence band or near it. Electrons or holes crowd the band of so small a cell, and an estimate of that, 0.28 eV, has been taken off the energy. Even so, the vacancy's energy can lie 0.5 eV from a lone one's.", "If Sr's charge in the crystal is +2, as was assumed, its vacancy leaves two holes. A U can hold them on single atoms, so relaxations were started with them on chosen atoms, and with none chosen. In the lowest, no single atom with a U takes up much of them. Of the three starts, two ended in that state. The start on 1 Fe at 3.4 Å and 1 Fe at 6.4 Å ended with them on no single atom with a U, 0.08 eV higher, and with a net moment of 1.1 μB in the cell against the lowest's 0.0. No start put a lone hole on a single anion. Other placements may be lower.", "A learned potential (PET-OMat) gave DFT its first guesses, and found no other low minimum by pushing the atoms around this vacancy. Two further starting structures for DFT, on one of the sites, had a new bond between two of the vacancy's anions. Those gave no clearly lower form. Also relaxed: Sr2 from a starting structure with bonded anions, 0.08 eV higher (its largest move is Fe's 0.11 Å); Sr3, 0.21 eV higher (its largest move is O's 0.16 Å); Sr1, 0.40 eV higher (its largest move is O's 0.11 Å); Sr2 from a starting structure with bonded anions, 1.37 eV higher."]}, "run_times": {"this_property": ["The learned potential PET-OMat, relaxations of a supercell with a vacancy (75 atoms, 3 defect positions): 64 s on 16 vCPUs (Intel Xeon).", "r²SCAN+U relaxation in a fixed cell, 16 runs (16 k-points, spin-polarised): from 74 s (75 atoms, 4 steps) to 5.1 min (75 atoms, 15 steps) on 16 vCPUs (AMD EPYC), summing to 45 min.", "r²SCAN+U single point, 4 runs (spin-polarised): from 16 s (38 atoms, 32 k-points) to 3.7 min (75 atoms, 48 k-points) on 16 vCPUs (AMD EPYC), summing to 6.8 min.", "Together these used 14 vCPU-hours.", "Its runs, timed or not, include those on the perfect crystal, but not any shared ones behind its element's energy."]}}